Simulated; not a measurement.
{"formula": "ZnCm6Si2S14", "space_group": "P3", "property": "band gap", "method": {"name": "HSE06, without phonons or spin–orbit coupling, but for the values that name the coupling", "program": "dft", "known_error": "We have no test on such magnets, and in our tests on four magnetic dioxides of actinides HSE06 missed the measured gap by 0.3 eV on average."}, "notes": ["The least direct gap is taken within one spin.", "HSE06's band edges were sought on its k-mesh, at points where the ground state's bands lie at or near their edges, and where its own levels pointed to a narrower gap. So a place that symmetry doesn't fix is usually taken from those bands, and is only rough.", "That is with the moments along c, and is only an estimate, since a magnet's band edges may be other states in the two methods.", "Coordinates of k are in the reciprocal axes of the conventional cell.", "The remaining notes are on the crystal's structure and ground state.", "Nearly all the compounds of Cm from which the hull is built are copies of like elements' compounds, so a missing competing phase is likelier than usual.", "r²SCAN can choose the wrong magnetic order, or give one to a crystal that really has none."], "caution": "The crystal's structure or ground state is in some doubt; see the notes after the results.", "structure": {"cell": {"a": 10.046, "c": 5.705}, "sites": [["Zn", "1a", 0, 0, 0.0002], ["Cm", "3d", 0.126, 0.356, 0.2449], ["Cm", "3d", 0.3574, 0.2302, 0.7409], ["Si", "1b", "1/3", "2/3", 0.6602], ["Si", "1c", "2/3", "1/3", 0.1524], ["S", "1b", "1/3", "2/3", 0.027], ["S", "1c", "2/3", "1/3", 0.52], ["S", "3d", 0.0887, 0.2458, 0.7759], ["S", "3d", 0.11, 0.5866, 0.515], ["S", "3d", 0.2472, 0.1603, 0.2553], ["S", "3d", 0.5235, 0.1098, 0.0089]], "relaxed_in": "r²SCAN", "starting_structure": "a guess, made by putting other elements into another crystal's structure, with its cell estimated from like compounds, by learned potentials and a fit to DFT's volumes"}, "values": {"band_gap_eV": 2.97, "gap_type": "between opposite spins", "valence_top_at": "Γ", "conduction_bottom_at": "near k = (0.64, −0.32, 0.01)", "least_direct_gap_eV": 3.05, "least_direct_gap_at": "near k = (0.32, 0.32, 0.03)", "band_gap_with_spin_orbit_eV": 2.85}, "ground_state": {"method": "r²SCAN", "program": "dft", "energy_above_hull_meV_per_atom": 0, "band_gap_eV": 2.37, "band_gap_with_spin_orbit_eV": 2.25, "magnetic_order": "ferrimagnetic", "kind_of_order_is_decided_in_this_method": false}, "notes_on_the_results": {"notes": ["The valence top is in the spin of the positive moments, and the conduction bottom in the other.", "The gap with spin–orbit coupling is HSE06's, less the 0.12 eV that the coupling takes from the gap in r²SCAN on this structure.", "The remaining notes are on the crystal's structure and ground state.", "The magnetic order is undecided, since the lowest states are too close to rank with confidence. Its opposed Cm moments are equal, as in an antiferromagnet, and it counts as ferrimagnetic only because no symmetry relates their sites."]}, "run_times": {"this_property": ["HSE06 single point with band energies (23 atoms, 16 k-points, bands at 2 k-points, spin-polarised): 7.2 min on 16 vCPUs (Intel Xeon)."]}}